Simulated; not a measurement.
{"formula": "Hg3Se2Br2", "space_group": "C2/m", "property": "relaxed structure and ground state", "method": {"name": "LDA", "program": "dft", "in_general": "The crystal is relaxed with density functional theory in a plane-wave PAW code, using LDA, the local density approximation, with spin. DFT starts from a learned potential's guess (PET-MAD or PET-OMat) where that lies near the starting structure, and from the starting structure too where the guess goes far. A few collinear magnetic orders are tried wherever a moment survives, and the relaxation keeps the starting symmetry unless such an order lowers it. All this is at 0 K, for perfectly ordered crystals, without zero-point energy, spin–orbit coupling, a Hubbard U or long-range dispersion forces.", "caveats": ["Its PAW files were made for PBE, and in tests two programs' LDA formation energies typically differed by 0.01 eV per atom, and by 0.02 in oxides."]}, "values": {"volume_Å3_per_atom": 27.16, "density_g_per_cm3": 8.03, "formation_energy_eV_per_atom": -0.327, "band_gap_eV": 1.09, "least_direct_gap_eV": 1.18, "magnetic_order": "none"}, "structure": {"cell": {"a": 16.938, "b": 9.062, "c": 9.909, "beta": 90.85}, "sites": [["Hg", "4e", 0.25, 0.25, 0], ["Hg", "4g", 0, 0.2483, 0], ["Hg", "4i", 0.2259, 0, 0.2876], ["Hg", "4i", 0.4696, 0, 0.7146], ["Hg", "8j", 0.1218, 0.2156, 0.7045], ["Se", "8j", 0.0241, 0.2282, 0.2502], ["Se", "8j", 0.2316, 0.2724, 0.2508], ["Br", "4i", 0.1141, 0, 0.5008], ["Br", "4i", 0.1273, 0, 0.9741], ["Br", "4i", 0.3768, 0, 0.4659], ["Br", "4i", 0.3771, 0, 0.0287]], "relaxed_in": "LDA", "starting_structure": "a measured one from the Crystallography Open Database", "before_relaxation": {"space_group": "C2/m", "cell": {"a": 17.529, "b": 9.408, "c": 9.775, "beta": 90.49}, "sites": [["Hg", "4e", 0.25, 0.25, 0], ["Hg", "4g", 0, 0.2354, 0], ["Hg", "4i", 0.227, 0, 0.2855], ["Hg", "4i", 0.4751, 0, 0.7295], ["Hg", "8j", 0.124, 0.2236, 0.7012], ["Se", "8j", 0.0182, 0.2355, 0.2549], ["Se", "8j", 0.2347, 0.264, 0.254], ["Br", "4i", 0.1176, 0, 0.51], ["Br", "4i", 0.1259, 0, 0.9776], ["Br", "4i", 0.3757, 0, 0.4783], ["Br", "4i", 0.3769, 0, 0.025]]}}, "measured": ["Measured at an unlisted temperature: a = 17.529 Å, b = 9.408 Å, c = 9.775 Å and β = 90.49° (Journal of Alloys and Compounds 365, 121, 2004; COD 1532891). The relaxed volume is 5.7% smaller. In the measured cell, the relaxed fractional coordinates put every atom within 0.18 Å of its measured place."], "notes_on_the_results": {"notes": ["Relaxed Hg₃Se₂Br₂: space group C2/m, 28 atoms in the primitive cell, 27.16 Å³ per atom, 8.03 g/cm³", "Neighbours: Hg1 and Hg2 have 2 Se at 2.51 to 2.52 Å (172 to 180° apart) and 4 Br at 3.08 to 3.14 Å. Hg3 has 2 Se at 2.50 Å (163° apart), 4 Br (2 at 2.86 to 3.09 and 2 at 3.50 to 3.65 Å) and 4 Hg (2 at 3.65 and 2 at 3.67 Å). Hg4 has 2 Se at 2.49 Å (163° apart) and 4 Br at 2.90 to 3.61 Å. Hg5 has 2 Se at 2.52 Å (159° apart), 4 Br at 2.81 to 3.69 Å and 4 Hg (1 at 3.62, 1 at 3.63 and 2 at 3.65 Å). Se1 and Se2 have 3 Hg at 2.49 to 2.52 Å. Br1 has 3 Hg (2 at 2.81 and 1 at 2.86 Å). Br2 has 7 Hg at 3.08 to 3.50 Å. Br3 has 5 Hg at 2.90 to 3.18 Å. Br4 has 9 Hg at 3.10 to 3.69 Å.", "Formation energy: −0.327 eV per atom, from solid Hg (space group R-3m), trigonal Se (space group P3_121) and solid Br₂ (space group Cmce).", "Magnetism: no moments survive from a start with parallel spins.", "Band gap (LDA): 1.09 eV, indirect, from the zone-boundary point k = (1, 0, 0) to Γ. The least direct gap is 1.18 eV, at Γ. Here k is in the reciprocal axes of the conventional cell."]}, "run_times": {"this_calculation": ["LDA single point (28 atoms, 18 k-points, spin-polarised): 44 s on 4 vCPUs (AMD EPYC).", "LDA relaxation, 2 runs (28 atoms): 15 s (60 k-points, 2 steps) and 50 s (18 k-points, 10 steps) on 16 vCPUs.", "LDA single point with band energies (28 atoms, 18 k-points, bands at 51 k-points): 18 s on 16 vCPUs (AMD EPYC).", "LDA single point with band energies (28 atoms, 18 k-points, bands at 10 k-points): 85 s on 4 vCPUs (Intel Xeon).", "Together these used 31 vCPU-minutes."]}}